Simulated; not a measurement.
{"formula": "Sr3OTe2", "space_group": "C2/c", "property": "refractive index and optical absorption", "method": {"name": "r²SCAN+rVV10 by independent particles, moved to HSE06's gap, without excitons, local fields, phonons or spin–orbit coupling", "program": "dft", "known_error": "In our tests on 54 crystals with direct gaps over 1.2 eV, it missed the refractive index measured below the gap by 3% on average, while Abbe numbers were about a quarter too high, and absorption near the edge was often only half the measured."}, "notes": ["If p, d or f levels of Te form a band edge, spin–orbit coupling mixes them, which can brighten a weak or forbidden transition, though not one that parity forbids, and can shrink the spread between polarisations.", "The onsets share the error of HSE06's gap. In our tests on 150 semiconductors to which it gave 1 to 4 eV, HSE06 missed the measured gap by 0.3 eV on average, and was up to about 1 eV too narrow in ionic ones.", "The remaining notes are on the crystal's structure and ground state.", "The gap in r²SCAN+rVV10 is typically 20 to 30% too narrow, by our tests.", "With spin–orbit coupling a gap in r²SCAN+rVV10 is usually too narrow, so it needn't be nearer the real one than the gap without."], "caution": "Some of these results are doubtful; see the notes after them.", "structure": {"cell": {"a": 6.952, "b": 13.97, "c": 15.611, "beta": 93.66}, "sites": [["Sr", "4e", 0, 0, 0.25], ["Sr", "4e", 0, 0.4097, 0.25], ["Sr", "8f", 0.1991, 0.3351, 0.8656], ["Sr", "8f", 0.2405, 0.0954, 0.5403], ["O", "8f", 0.228, 0.4998, 0.836], ["Te", "8f", 0.2202, 0.2024, 0.3452], ["Te", "8f", 0.243, 0.1044, 0.9266]], "relaxed_in": "r²SCAN+rVV10", "starting_structure": "a calculated one from the Alexandria database"}, "values": {"refractive_index_at_long_wavelengths": 2.21, "electronic_permittivity": 4.9, "refractive_index_at_589_nm": 2.34, "refractive_index_at_589_nm_by_polarisation": {"along b": 2.31, "at 26° from a": 2.35, "at 29° from c": 2.37}, "birefringence_at_long_wavelengths": 0.046, "birefringence_at_589_nm": 0.059, "abbe_number": 12, "onset_of_direct_absorption_at_1_per_μm_eV": 3.47, "onset_above_band_gap_eV": 0.2, "onset_of_direct_absorption_at_10_per_μm_eV": 3.83, "direct_absorption_at_589_nm_per_μm": 0, "efficiency_of_an_ideal_solar_cell_0.5_μm_thick_by_direct_absorption_percent": 1.4}, "ground_state": {"method": "r²SCAN+rVV10", "program": "dft", "energy_above_hull_meV_per_atom": 53, "magnetic_order": "none"}, "notes_on_the_results": {"notes": ["Every transition is moved up by 0.43 eV, which makes the least direct gap 3.27 eV, as in HSE06. That is also its band gap.", "The transition across r²SCAN+rVV10's least direct gap, at Γ, is forbidden or nearly so: its Kane energy 2|p|²/m is under 0.01 eV. The first transition at that point whose mean Kane energy is 1 eV or more lies 0.26 eV higher.", "Some polarisation reaches 1 per μm at 3.43 eV, and at 3.55 eV all of them do, a spread of 0.12 eV. The first polarisation lies nearly perpendicular to the ab plane and the last at 22° from a, 71° apart.", "Up to 10 eV, the mean ε₂, smoothed by 0.1 eV, has a peak of 8.3 at 5.5 eV.", "Spin–orbit coupling, which is left out, narrows the least direct gap by 0.23 eV, and may move the onsets by as much.", "The remaining notes are on the crystal's structure and ground state.", "The ground state's band edges weren't searched for again with spin–orbit coupling, so its gap with that may be too wide."]}, "run_times": {"this_property": ["HSE06 single point with band energies (24 atoms, 12 k-points, bands at 3 k-points): 33 s on 32 vCPUs (AMD EPYC).", "r²SCAN+rVV10 single point with independent-particle optics (24 atoms, 24 k-points, 327 bands, k·p interpolation between the k-points): 73 s on 16 vCPUs (AMD EPYC).", "r²SCAN+rVV10 single point with independent-particle optics (24 atoms, 24 k-points, 1 k-point for the optics, 114 empty bands): 39 s on 16 vCPUs (AMD EPYC).", "Together these used 47 vCPU-minutes."]}}